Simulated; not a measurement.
{"formula": "FeSb2O4", "space_group": "P4_2/mbc", "property": "the electronic and static permittivities, Born charges and optical vibrations at Γ", "method": {"name": "the dielectric response, starting from the crystal as relaxed in r²SCAN+U (U = 2.5 eV on Fe)", "program": "our DFT code", "run_in": "r²SCAN+U, with HSE06's ε∞", "by_quantity": ["birefringence: HSE06, on the structure from r²SCAN+U, of the electrons alone, at long wavelengths; in size", "electronic permittivity: HSE06, on the structure from r²SCAN+U", "refractive index: HSE06, on the structure from r²SCAN+U, of the electrons alone, at long wavelengths"], "in_general": "Perturbation theory gives the electronic permittivity and, except in most magnets, the Born charges. Where it can't take the ground state's functional, another stands in. Harmonic vibrations give the ions' part. Against measurements, r²SCAN's electronic permittivity was typically 5% off (HSE06's 2%), at worst 31% high or 66% low, and the top frequency 3%. Across 120 crystals, r²SCAN's static permittivity was typically 4% off below 20, and 21% above. Our DFT code gives the electrons' response and force constants. A repeat uses VASP. Our own scripts take slopes where runs give only forces or Berry phases, impose symmetry and sum rules, find the modes, and apply Gonze and Lee's formulas."}, "caution": "Some of these results are doubtful; see the notes after them.", "structure": {"cell": {"a": 8.694, "c": 5.916}, "sites": [["Fe", "4d", 0, 0.5, 0.25], ["Sb", "8h", 0.1661, 0.1768, 0], ["O", "8g", 0.1793, 0.6793, 0.25], ["O", "8h", 0.1398, 0.3987, 0]], "relaxed_in": "r²SCAN+U (U = 2.5 eV on Fe)", "starting_structure": "a measured one from the Crystallography Open Database"}, "values": {"electronic_permittivity": "4.35 (in HSE06, on the structure from r²SCAN+U)", "static_permittivity": null, "refractive_index": "2.085 (in HSE06, on the structure from r²SCAN+U)", "birefringence": "0.071 (in HSE06, on the structure from r²SCAN+U)", "lowest_optical_vibration_at_Γ_in_cm⁻¹": "-77 (in r²SCAN+U)", "highest_vibration_at_Γ_without_the_longitudinal_shift_in_cm⁻¹": "731 (in r²SCAN+U)", "highest_vibration_at_Γ_with_the_longitudinal_shift_in_cm⁻¹": 731}, "notes_on_the_results": {"notes": ["Our DFT code calculated the vibrations at Γ and the Born charges in r²SCAN+U, from the forces and the Berry phases with atoms moved, for the relaxed crystal, in its magnetic order. Perturbation theory here doesn't take that functional with spin, so the electronic permittivity is HSE06's, on the same structure. The field's k-mesh was a little too coarse. So the response is corrected by half of the change that PBEsol+U shows from that mesh to a converged one, since HSE06's electronic permittivity changed by about that share in our tests. Uncorrected, its mean is 4.27. In our tests HSE06's electronic permittivity was 5% below the measured one in MnO, and 7 to 25% below PBEsol+U's in four oxides.", "Electronic permittivity ε∞, with the ions held: 4.25 in the plane of a and b and 4.55 along c, with a mean of 4.35. Well below the gap and above the vibrations, the mean gives a refractive index of 2.085, and the birefringence is 0.071, with the higher index for a field along c.", "Born charges in e, as means over directions: Fe +2.40 (principal values +2.19, +2.38 and +2.63), Sb +3.06 (principal values +2.20, +3.47 and +3.50), O1 −2.14 (principal values −3.54, −1.90 and −0.97), O2 −2.12 (principal values −3.20, −1.79 and −1.37).", "The static permittivity is too unsure to count as a result. A vibration at Γ is imaginary, at 77i cm⁻¹, so in r²SCAN+U the crystal would distort, unless zero-point motion or heat holds it. The ions' response holds only at a minimum. Moving the atoms along the vibration at 77i cm⁻¹ would lower the space group to C2/c or P2_1/c, or further, depending on how its components are combined. As calculated, the static permittivity would be 8.54 in the plane of a and b and 11.9 along c, with a mean of 9.65.", "Optical vibrations at Γ, without the longitudinal shift, run from 77i to 731 cm⁻¹, and number 81. The lowest one's kinetic energy is 93% O, and the highest one's 93% O. With the field that a long polar wave brings, the polar vibrations reach 713 cm⁻¹ at most, so the highest frequency is still the 731 of one that isn't polar.", "By site, the lowest vibration's kinetic energy is 58% O2 and 36% O1.", "For comparison, the crystal was relaxed again and calculated wholly in PBEsol, with a U of 3.5 eV on Fe. Its volume there is 1.9% smaller. That gives a mean electronic permittivity of 5.25 and no firm static one, with the lowest vibration at 58i cm⁻¹."], "on_the_method": {"caveats": ["The static permittivity is too unsure to count as a result. A vibration at Γ is imaginary, at 77i cm⁻¹, so in r²SCAN+U the crystal would distort, unless zero-point motion or heat holds it.", "Our DFT code calculated the vibrations at Γ and the Born charges in r²SCAN+U, from the forces and the Berry phases with atoms moved, for the relaxed crystal, in its magnetic order. Perturbation theory here doesn't take that functional with spin, so the electronic permittivity is HSE06's, on the same structure. The field's k-mesh was a little too coarse. So the response is corrected by half of the change that PBEsol+U shows from that mesh to a converged one, since HSE06's electronic permittivity changed by about that share in our tests. Uncorrected, its mean is 4.27. In our tests HSE06's electronic permittivity was 5% below the measured one in MnO, and 7 to 25% below PBEsol+U's in four oxides."]}}, "run_times": {"this_calculation": ["Our DFT code, r²SCAN+U finite-difference Γ-point phonons with their ground state (28 atoms, 45 k-points, spin-polarised): 29 min on 16 vCPUs (AMD EPYC).", "Our DFT code, r²SCAN+U single point with Berry-phase polarisation, 14 runs (28 atoms, 80 k-points, spin-polarised): 3.4 to 8.5 min each on 16 vCPUs, summing to 85 min.", "Our DFT code, HSE06 single point (28 atoms, 8 k-points, spin-polarised): 4.2 min on 16 vCPUs (Intel Xeon).", "Our DFT code, HSE06 DFPT permittivity and Born charges with their ground state (28 atoms, 8 k-points, spin-polarised): 33 min on 32 vCPUs (Intel Xeon).", "Our DFT code, PBEsol+U single point, 4 runs (28 atoms, spin-polarised): from 20 s (24 k-points) to 62 s (90 k-points) on 4 vCPUs, summing to 2.6 min.", "Our DFT code, PBEsol+U search for the lowest filling of the orbitals (28 atoms, 8 k-points, spin-polarised, light settings): 49 s on 4 vCPUs (AMD EPYC).", "Our DFT code, PBEsol+U single point with band energies, 4 runs (28 atoms, 90 k-points, spin-polarised): from 27 s (bands at 5 k-points) to 58 s (bands at 58 k-points) on 16 vCPUs, summing to 2.9 min.", "Our DFT code, PBEsol+U DFPT permittivity and Born charges with their ground state, 2 runs (28 atoms, spin-polarised): 2.5 min (8 k-points) and 4.8 min (45 k-points, 96-point k-mesh for the field's response in a reduced basis) on 16 vCPUs.", "Our DFT code, PBEsol+U relaxation (28 atoms, 24 k-points, spin-polarised, 6 steps): 26 s on 16 vCPUs (Intel Xeon).", "Our DFT code, PBEsol+U DFPT Γ-point phonons, permittivity and Born charges with their ground state (28 atoms, 54 k-points, 96-point k-mesh for the field's response in a reduced basis, spin-polarised): 82 min on 16 vCPUs (Intel Xeon).", "Together these used 74 vCPU-hours."]}}